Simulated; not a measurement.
{"material": "amorphous Sb₂₇Ge₂₀Se₅₃", "family": "selector and phase-change alloys", "design": {"base": "Se", "second": "Ge", "second_percent": 20, "third": "Sb", "third_percent": 27, "fourth": null, "fourth_percent": 0}, "nominal_atomic_percent": {"Ge": 20.0, "Sb": 27.0, "Se": 53.0}, "method": "One cell of this glass, which learned potentials quenched from the melt and DFT then relaxed. One cell's values scatter about the glass's. The melts were cooled under a load, which was chosen to bring six trial glasses near their measured densities. So fast a quench leaves more disorder than a real glass has, and the composition may really crystallise or unmix. VASP then calculated the cells in r²SCAN+rVV10 at one k-point, without spin. A cell counts as relaxed if no force is over 0.15 eV/Å. A learned potential proposes how the ions follow a strain or a field, and directions in which it slides are pinned. That can leave one cell's modulus a fifth too high. The moduli are Voigt's averages, an upper bound. Neighbours are counted within 0.4 Å of the sum of their covalent radii but not across four-membered rings, and their means are over the atoms. The mean bond length averages each kind of bond's median. The formation energy is from the elements' crystals and molecules, whose runs had their own cutoff and k-meshes, with no correction. The electrons' responses are plain r²SCAN's. The spectrum is of independent electrons on a finer mesh, with the empty bands raised by HSE06's shift. Tauc's line is fitted where α is 100,000 to 400,000 per cm. The index is at 1550 nm, from that spectrum alone. The index leaves out the defects' absorption, below the Tauc gap or under 0.25 eV in r²SCAN. A nearly gapless cell's index can be a fifth from the others'.", "check_against_measurements": {"summary": "Against measurements on chalcogenide films and glasses, this method's mean error, and its root-mean-square error in a change, were: density 3% low and 4% (32 cases, and 1 with no value); Young's modulus 14% low and 20% (32 cases); index 7% high and 11% (18 cases); dielectric constant κ 4% high and 24% (8 cases, and 2 with no value); Tauc gap 22% low and 29% (27 cases). Over amorphous materials of all sorts, they were 1% high and 2% for 50 bond lengths, and 1% high and 13% for 53 coordination numbers. Between like materials the Tauc gap did no better than predicting no change. There were too few cases to judge dielectric constant κ. No formation energy or thermal conductivity was compared.", "properties": {"density": {"bar": "met", "least_change_taken_as_resolved": "10%"}, "Young's modulus": {"bar": "missed, with an error in a change of 20%, against a bar of 13% and 44% for predicting no change", "least_change_taken_as_resolved": "22%"}, "refractive index": {"bar": "missed, with an error in a change of 11%, against a bar of 3.5% and 22% for predicting no change", "least_change_taken_as_resolved": "13%"}, "mean bond length": {"bar": "missed, with an error in a change of 2.7% among films, against a bar of 2% and 22% for predicting no change", "least_change_taken_as_resolved": "4%"}, "mean coordination number": {"bar": "missed, with an error in a change of 13% (15% among films), against a bar of 10% and 69% for predicting no change", "least_change_taken_as_resolved": "17%"}}, "failed": {"Tauc gap, between like materials": "an error in a change of 29%, against a bar of 9% and 24% for predicting no change"}}, "atoms_in_the_cell": {"Ge": 20, "Sb": 26, "Se": 52}, "density_g_per_cm3": 4.909, "youngs_modulus_gpa": 20.296, "mean_coordination": 2.755, "mean_bond_length_angstrom": 2.561, "formation_energy_ev_per_atom": -0.14, "static_dielectric_constant": 26.478, "refractive_index": 3.361, "tauc_gap_ev": 0.961, "bulk_modulus_gpa": 17.171, "shear_modulus_gpa": 7.788, "electronic_dielectric_constant": 12.978, "hse06_gap_between_levels_at_gamma_ev": 0.697, "failures": [], "structure_from_the_learned_potential": {"cubic_cell_side_angstrom": 14.301, "positions_angstrom": {"Ge": [[2.603, 6.47, 10.155], [0.063, 5.879, 3.601], [0.436, 0.838, 13.398], [4.662, 2.225, 7.842], [6.919, 10.205, 10.467], [6.818, 1.126, 2.475], [9.547, 7.209, 10.408], [8.205, 11.944, 3.958], [3.51, 2.341, 2.783], [13.617, 0.905, 5.884], [3.974, 5.498, 2.0], [9.589, 5.224, 4.982], [0.45, 9.462, 3.013], [7.396, 0.301, 0.238], [13.431, 7.195, 10.611], [10.46, 13.543, 2.143], [3.455, 10.924, 9.652], [7.392, 0.376, 9.33], [1.6, 6.149, 1.62], [1.55, 13.701, 11.087]], "Sb": [[6.168, 9.21, 5.498], [1.47, 7.688, 6.647], [3.712, 8.32, 4.211], [13.815, 5.983, 8.283], [10.105, 5.762, 8.232], [4.574, 4.278, 4.332], [11.318, 1.953, 8.451], [2.469, 10.894, 3.983], [1.163, 1.003, 2.566], [9.654, 2.971, 11.6], [7.25, 10.572, 14.041], [9.344, 12.827, 9.08], [13.002, 6.001, 13.049], [5.856, 4.346, 10.278], [12.131, 8.201, 0.49], [12.188, 4.253, 3.168], [7.02, 3.751, 2.858], [0.405, 11.537, 0.151], [0.138, 12.468, 8.309], [3.133, 13.436, 6.188], [1.327, 4.819, 13.588], [5.639, 8.958, 1.885], [9.072, 5.507, 0.31], [5.542, 0.178, 11.328], [11.754, 11.812, 5.34], [11.577, 9.091, 10.518]], "Se": [[1.45, 5.269, 5.47], [11.839, 3.712, 10.342], [8.363, 2.601, 9.278], [2.537, 13.976, 13.27], [4.045, 3.428, 0.679], [1.479, 4.56, 9.502], [3.251, 13.509, 9.459], [5.899, 11.549, 4.281], [0.205, 2.708, 0.579], [4.703, 0.278, 3.067], [13.942, 1.913, 7.964], [9.615, 7.944, 14.074], [5.191, 4.515, 7.716], [5.497, 6.714, 0.606], [13.172, 11.015, 2.18], [11.385, 0.1, 5.781], [3.502, 7.671, 8.31], [1.29, 8.424, 0.98], [9.282, 11.235, 5.947], [2.798, 1.769, 6.495], [13.176, 13.685, 0.042], [1.218, 7.867, 11.594], [5.781, 11.272, 8.683], [0.214, 1.386, 11.123], [8.404, 6.656, 6.396], [5.907, 12.755, 14.297], [2.098, 10.893, 7.483], [7.654, 8.234, 9.372], [5.505, 9.668, 12.277], [8.657, 11.602, 11.352], [0.014, 2.546, 4.294], [7.511, 8.21, 3.487], [6.199, 0.532, 7.24], [10.295, 6.215, 2.923], [12.194, 10.049, 13.055], [11.316, 4.244, 14.037], [0.675, 13.353, 5.177], [4.385, 6.034, 11.615], [0.225, 11.747, 10.843], [4.156, 2.223, 10.268], [8.559, 3.134, 4.834], [8.536, 0.055, 3.837], [6.741, 1.923, 12.898], [8.476, 5.406, 11.874], [11.171, 14.295, 10.219], [13.389, 7.977, 4.249], [9.711, 0.15, 14.283], [11.745, 4.531, 5.754], [9.361, 11.247, 2.05], [11.575, 7.833, 7.814], [12.457, 10.931, 7.695], [2.643, 11.971, 1.643]]}}, "structure_relaxed_by_dft": {"cubic_cell_side_angstrom": 14.344, "positions_angstrom": {"Ge": [[2.658, 6.369, 10.172], [0.302, 5.846, 3.587], [0.106, 1.089, 13.817], [4.74, 2.454, 7.995], [6.963, 10.226, 10.348], [6.834, 0.982, 2.422], [9.514, 7.173, 10.345], [8.153, 11.895, 3.99], [3.631, 2.495, 3.084], [13.666, 0.739, 6.058], [4.127, 5.577, 1.989], [9.719, 5.303, 4.751], [0.535, 9.434, 2.949], [7.361, 0.057, 0.182], [13.562, 7.176, 10.503], [10.424, 13.449, 2.133], [3.417, 11.104, 9.641], [7.334, 0.295, 9.348], [1.754, 6.196, 1.579], [0.898, 0.305, 10.862]], "Sb": [[6.177, 9.128, 5.442], [1.558, 7.714, 6.672], [3.643, 8.26, 4.343], [13.949, 5.808, 8.303], [9.89, 5.625, 8.174], [4.945, 4.51, 4.337], [11.202, 1.925, 8.423], [2.433, 10.878, 4.078], [1.285, 1.02, 2.934], [9.615, 3.07, 11.615], [7.309, 10.399, 14.014], [9.367, 12.88, 9.028], [13.12, 5.938, 12.988], [5.881, 4.199, 10.684], [12.328, 8.254, 0.338], [12.504, 4.165, 3.229], [7.106, 3.642, 2.599], [0.471, 11.917, 0.27], [0.128, 12.395, 8.23], [3.694, 13.832, 6.526], [1.365, 4.762, 13.66], [5.543, 9.075, 1.706], [9.307, 5.628, 0.495], [5.388, 14.341, 11.252], [11.726, 11.677, 5.356], [11.707, 9.051, 10.419]], "Se": [[1.694, 5.236, 5.436], [11.618, 3.989, 10.076], [8.248, 2.547, 9.325], [2.078, 14.298, 13.196], [4.167, 3.385, 0.852], [1.545, 4.414, 9.594], [3.036, 13.55, 9.017], [5.861, 11.557, 4.404], [0.336, 2.956, 0.987], [4.718, 0.343, 3.248], [13.864, 1.736, 8.19], [9.829, 7.95, 13.911], [5.447, 4.669, 8.091], [5.568, 6.775, 0.492], [13.22, 10.901, 2.131], [11.432, 14.293, 5.804], [3.574, 7.568, 8.337], [1.408, 8.456, 0.919], [9.254, 11.116, 5.95], [2.938, 2.006, 6.557], [13.31, 13.972, 0.952], [1.289, 7.811, 11.577], [5.769, 11.349, 8.633], [13.418, 1.863, 11.939], [8.374, 6.641, 6.09], [5.876, 12.581, 14.302], [1.916, 10.576, 7.641], [7.74, 8.305, 9.191], [5.625, 9.551, 12.172], [8.705, 11.637, 11.245], [0.016, 2.559, 4.629], [7.414, 8.269, 3.318], [6.238, 0.746, 7.175], [10.66, 6.35, 2.782], [12.471, 10.049, 12.888], [11.376, 4.217, 13.951], [0.957, 13.559, 5.205], [4.404, 6.051, 11.727], [14.307, 12.267, 10.772], [4.044, 2.101, 10.311], [8.932, 3.124, 4.394], [8.522, 14.304, 3.88], [6.635, 1.66, 12.877], [8.376, 5.429, 11.879], [10.973, 0.127, 10.333], [13.584, 7.904, 4.217], [9.69, 14.321, 14.284], [11.816, 4.672, 5.728], [9.263, 11.174, 2.065], [11.58, 7.55, 7.819], [12.373, 10.841, 7.722], [2.703, 12.002, 1.713]]}}, "run_times": ["melt and quench on a learned NEP in LAMMPS, and an anneal on PET-MAD-S 1.6, 6 runs (98 to 102 atoms): 705 to 969 s each on 4 vCPUs (AMD EPYC, Intel Xeon).", "r²SCAN+rVV10 relaxation in VASP, 6 runs (98 to 102 atoms): 331 to 1,851 s each on 16 vCPUs (AMD EPYC, Intel Xeon).", "r²SCAN response to a field in VASP, 4 runs (98 to 102 atoms): 1,333 to 5,414 s each on 16 vCPUs (AMD EPYC, Intel Xeon).", "r²SCAN+rVV10 force constants in VASP, 4 runs (98 to 102 atoms): 655 to 1,241 s each on 16 vCPUs (AMD EPYC).", "r²SCAN+rVV10 elastic constants in VASP, 6 runs (98 to 102 atoms): 895 to 1,350 s each on 16 vCPUs (AMD EPYC, Intel Xeon).", "HSE06 levels in VASP, 4 runs (98 to 102 atoms): 165 to 377 s each on 16 vCPUs (AMD EPYC, Intel Xeon).", "r²SCAN optical spectrum in VASP, 4 runs (98 to 102 atoms): 384 to 671 s each on 16 vCPUs (AMD EPYC, Intel Xeon)."]}